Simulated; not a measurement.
{"formula": "LaZnSnH", "space_group": "P4/nmm", "property": "optical response and colour of a metal", "method": {"name": "r²SCAN", "program": "dft", "known_error": "In our tests on 21 metals, its reflectance near 633 nm missed the measured one by 4 percentage points in the median, but by 19 to 28 in copper, TiN and AuAl₂, and in an earlier test by 38 in VN."}, "notes": ["The spectrum is that of independent particles, without local fields or spin–orbit coupling. The free electrons' damping isn't calculated, but taken as 0.1 eV. The transitions between bands are smeared by 0.1 eV, and their lifetimes, which would smooth peaks and dips, are left out.", "A reflectance is a flat surface's at normal incidence, and the colour is that of its mirror reflection in daylight. They and ε are means over polarisations. The film is free-standing and has that mean ε, and the sunlight is AM1.5G. The sphere is far smaller than the wavelength, and a value for a range is a mean over photon energy.", "r²SCAN misplaces the f levels of La, so the transitions from or to them are unreliable.", "The lowest plasmon is taken as the first energy at which ε₁ rises through zero with an ε₂ under 2, or under 5 if that zero is sharp. The strongest peak of energy loss can lie far higher. Over 8 eV ε₁ often grazes zero, so the plasmon can be many eV wide, and another zero could have counted. Its energy hasn't been tested against measurement."], "structure": {"origin_choice": 2, "cell": {"a": 4.433, "c": 7.889}, "sites": [["La", "2c", 0.25, 0.25, 0.3475], ["Zn", "2a", 0.75, 0.25, 0], ["Sn", "2c", 0.25, 0.25, 0.7967], ["H", "2b", 0.75, 0.25, 0.5]], "relaxed_in": "r²SCAN", "starting_structure": "a guess, made by putting other elements into another crystal's structure, and relaxing or resizing it with learned potentials"}, "values": {"unscreened_plasma_energy_of_free_electrons_eV": 2.12, "least_unscreened_plasma_energy_over_polarisations_eV": 1.5, "polarisation_of_plasmon_and_onset": "across c", "lowest_plasmon_eV": 13.31, "interband_onset_eV": null, "reflectance_percent": {"450 nm": 56, "550 nm": 53, "633 nm": 50, "650 nm": 51}, "permittivity_at_633_nm": {"ε1": 9.2, "ε2": 21}, "interband_ε2": {"0.5 eV": 26, "0.75 eV": 24, "1 eV": 29, "1.25 eV": 20, "1.5 eV": 23, "2 eV": 21, "3 eV": 20, "5 eV": 6.2}, "colour_CIELAB": {"L*": 78, "a*": 0, "b*": -3, "C*": 3}, "sunlight_absorbed_by_an_opaque_piece_percent": 47, "daylight_through_a_10_nm_film_percent": 18, "width_of_hyperbolic_range_eV": 0.0, "absorption_of_a_small_sphere_in_water_um2_per_um3": {"400 to 700 nm": 11, "700 to 1350 nm": 4.3}, "mean_interband_ε2_from_800_to_2500_nm": 24}, "ground_state": {"method": "r²SCAN", "program": "dft", "energy_above_hull_meV_per_atom": 0, "magnetic_order": "none"}, "notes_on_the_results": {"notes": ["The free electrons' plasma energy is 2.12 eV (2.4 across c and 1.5 along c). The plasmon is given for light polarised across c, where the crystal conducts best. That polarisation's ε₁ first rises through zero at 0.63 eV, but with an ε₂ of 19 that is too damped to count as a plasmon. The lowest zero that is sharp, or has little loss, is the plasmon at 13.31 eV.", "Up to 8 eV, the mean ε₂ of the transitions between bands has a local peak of 33 at 0.9 eV. For light polarised across c, the ε₂ of the transitions between bands is already over 1 at 0.3 eV, the lowest energy that is looked at, so no onset is given. A clear window, in which it stays under 1 just above the plasmon, is looked for only where the plasmon lies under 5 eV.", "At 633 nm, depending on the polarisation, it reflects 50% across c and 52% along c, a contrast of 2 points.", "The absorption of a small sphere of it in water has no strong, clear peak between 0.5 and 5 eV, but rises to 87 μm² per μm³ by 5 eV. The sphere's plasmon needs ε₁ near −3.5 and a small ε₂.", "From 2.65 eV to 3.00 eV, ε₁ is negative for one polarisation and positive for another, and that is the widest of several such stretches. But to count as hyperbolic it has to be larger in size than ε₂ in both, and no such range is 0.05 eV wide. Within that stretch it comes nearest at 2.84 eV, where ε is −4.0 + 23i across c and 3.3 + 19i along c."]}, "run_times": {"this_property": ["r²SCAN single point with independent-particle optics (8 atoms, 384 k-points, 192-point k-mesh for the optics, 110 bands, k·p interpolation between the k-points): 90 s on 4 vCPUs (Intel Xeon)."]}}